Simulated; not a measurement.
{"formula": "Sr2Pd3ZnSn4", "space_group": "P-4m2", "property": "optical response and colour of a metal", "method": {"name": "r²SCAN", "program": "dft", "known_error": "In our tests on 21 metals, its reflectance near 633 nm missed the measured one by 4 percentage points in the median, but by 19 to 28 in copper, TiN and AuAl₂, and in an earlier test by 38 in VN."}, "notes": ["The spectrum is that of independent particles, without local fields or spin–orbit coupling. The free electrons' damping isn't calculated, but taken as 0.1 eV. The transitions between bands are smeared by 0.1 eV, and their lifetimes, which would smooth peaks and dips, are left out.", "A reflectance is a flat surface's at normal incidence, and the colour is that of its mirror reflection in daylight. They and ε are means over polarisations. The film is free-standing and has that mean ε, and the sunlight is AM1.5G. The sphere is far smaller than the wavelength, and a value for a range is a mean over photon energy.", "The lowest plasmon is taken as the first energy at which ε₁ rises through zero with an ε₂ under 2, or under 5 if that zero is sharp. The strongest peak of energy loss can lie far higher. Over 8 eV ε₁ often grazes zero, so the plasmon can be many eV wide, and another zero could have counted. Its energy hasn't been tested against measurement."], "values": {"unscreened_plasma_energy_of_free_electrons_eV": 4.97, "least_unscreened_plasma_energy_over_polarisations_eV": 3.83, "polarisation_of_plasmon_and_onset": "across c", "lowest_plasmon_eV": 11.91, "interband_onset_eV": null, "reflectance_percent": {"450 nm": 45, "550 nm": 58, "633 nm": 61, "650 nm": 62}, "permittivity_at_633_nm": {"ε1": -7.3, "ε2": 12}, "interband_ε2": {"0.5 eV": 48, "0.75 eV": 34, "1 eV": 28, "1.25 eV": 20, "1.5 eV": 16, "2 eV": 11, "3 eV": 5.3, "5 eV": 6.4}, "plasmonic_quality_−ε1/ε2_at_633_nm": 0.62, "colour_CIELAB": {"L*": 80, "a*": -1, "b*": 12, "C*": 12}, "sunlight_absorbed_by_an_opaque_piece_percent": 36, "daylight_through_a_10_nm_film_percent": 39, "width_of_hyperbolic_range_eV": 0.0, "absorption_of_a_small_sphere_in_water_um2_per_um3": {"400 to 700 nm": 30, "700 to 1350 nm": 5.8}, "mean_interband_ε2_from_800_to_2500_nm": 28}, "structure": {"cell": {"a": 4.597, "c": 11.056}, "sites": [["Sr", "2g", 0, 0.5, 0.2452], ["Pd", "1a", 0, 0, 0], ["Pd", "2g", 0, 0.5, 0.6288], ["Zn", "1b", 0.5, 0.5, 0], ["Sn", "1c", 0.5, 0.5, 0.5], ["Sn", "1d", 0, 0, 0.5], ["Sn", "2g", 0, 0.5, 0.87]], "relaxed_in": "r²SCAN", "starting_structure": "a calculated one from the Alexandria database"}, "ground_state": {"method": "r²SCAN", "program": "dft", "energy_above_hull_meV_per_atom": 29, "magnetic_order": "none"}, "notes_on_the_results": {"notes": ["The free electrons' plasma energy is 4.97 eV (5.5 across c and 3.8 along c). The plasmon is given for light polarised across c, where the crystal conducts best. That polarisation's ε₁ first rises through zero at 3.38 eV, but with an ε₂ of 6.3 that is too damped to count as a plasmon. The lowest zero that is sharp, or has little loss, is the plasmon at 11.91 eV.", "Up to 8 eV, the mean ε₂ of the transitions between bands has a local peak of 8.3 at 4.1 eV. For light polarised across c, the ε₂ of the transitions between bands is already over 1 at 0.3 eV, the lowest energy that is looked at, so no onset is given. A clear window, in which it stays under 1 just above the plasmon, is looked for only where the plasmon lies under 5 eV.", "At 633 nm, depending on the polarisation, it reflects 58% across c and 67% along c, a contrast of 8 points by the unrounded values.", "The absorption of a small sphere of it in water has no strong, clear peak between 0.5 and 5 eV, but rises to 76 μm² per μm³ by 5 eV. The sphere's plasmon needs ε₁ near −3.5 and a small ε₂.", "From 2.75 eV to 3.37 eV, ε₁ is negative for one polarisation and positive for another. But to count as hyperbolic it has to be larger in size than ε₂ in both, and no such range is 0.05 eV wide. Within that stretch it comes nearest at 2.93 eV, where ε is −3.5 + 6.3i across c and 2.3 + 3.9i along c."]}, "run_times": {"this_property": ["r²SCAN single point with independent-particle optics (10 atoms, 256 k-points, 128-point k-mesh for the optics, 165 bands, k·p interpolation between the k-points): 83 s on 4 vCPUs (AMD EPYC)."]}}